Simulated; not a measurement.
{"formula": "Hf6CrRu5", "space_group": "Immm", "property": "magnetocrystalline anisotropy and orbital moments", "method": {"name": "r²SCAN with spin–orbit coupling, in the projected form, by second variation, summed by tetrahedra", "program": "dft", "known_error": "On 20 ferromagnetic metals in our tests, given their measured structures and orders, it had the measured easy direction for 16 and the anisotropy constant within a factor of two for 10, but another order can reverse its sign. r²SCAN has no unique form for spins that can tilt. On 60 random magnets with small cells, in the DFT code but with smearing, older PAW data and coarser k-meshes, the spin–orbit part in its multicollinear form, which we trust less, differed from the projected form's by a median of 21%, and had the other sign for 6. In the projected form, second variation came within 10% of self-consistent runs for 56 of the 58 of those that had both."}, "notes": ["With so heavy an element, second variation can be a third off a self-consistent result.", "The anisotropy is for 0 K, and includes the dipolar energy. We haven't tested the orbital moments against measurements.", "An element's sites are numbered as they come in the structure.", "The remaining notes are on the crystal's structure and ground state.", "r²SCAN puts the magnetic metals Cr, Fe and Co too low in energy beside many of their compounds, so one that has been made can seem unstable, most of all where that element is among its competing phases.", "r²SCAN can give a metal moments that are too large, or that the real one lacks, and can choose the wrong order."], "values": {"anisotropy_constant_MJ_per_m3": 0.44, "anisotropy_energy_meV_per_magnetic_atom": 0.56, "easy_axis": "c", "hard_axis": "a", "direction_is_clear_of_the_k_point_error": true, "spin_magnetisation_T": 0.09, "orbital_moments_μB": {"spins along c": {"Hf1": -0.021, "Hf2": -0.008, "Cr": -0.091, "Ru2": 0.002, "Ru3": -0.002}, "spins along b": {"Hf1": -0.014, "Hf2": -0.012, "Cr": -0.099, "Ru2": 0.001, "Ru3": -0.002}}}, "structure": {"cell": {"a": 4.57, "b": 6.483, "c": 13.696}, "sites": [["Hf", "4g", 0, 0.2524, 0], ["Hf", "8l", 0, 0.2482, 0.3327], ["Cr", "2b", 0, 0.5, 0.5], ["Ru", "2c", 0.5, 0.5, 0], ["Ru", "4i", 0, 0, 0.1646], ["Ru", "4j", 0.5, 0, 0.3328]], "relaxed_in": "r²SCAN", "starting_structure": "a calculated one from the Alexandria database"}, "ground_state": {"method": "r²SCAN", "program": "dft", "energy_above_hull_meV_per_atom": 39, "magnetic_order": "ferromagnetic"}, "notes_on_the_results": {"notes": ["Spin–orbit coupling is added to the collinear state by second variation. In r²SCAN the spin moments within atomic spheres are Hf1 −0.06, Hf2 −0.06, Cr 2.09 μB.", "The easiest direction is c. Spins along b cost 0.56 meV per magnetic atom more, and along a, the hardest, 0.91. The barrier between the first two is K = 0.44 MJ/m³, to within about 0.04 from the k-points and how they are summed.", "In meV per magnetic atom, the energy along b less that along c is made of +0.62 from spin–orbit coupling in second variation with smearing, −0.06 from removing the smearing and +0.00 from the dipolar fields between the atoms (without a sample's shape). Half the change in each element's spin–orbit energy is Hf +0.44, Cr +0.00, Ru +0.17. That splits what two elements cause together equally between them, and would add up to the first part if second order were exact.", "Orbital moments are means over a site's atoms, projected on orthogonalised (Löwdin) atomic orbitals, in second variation, and positive where parallel to the atom's spin.", "The anisotropy field 2|K|/M would be 11.9 T and the hardness 7.98, but no field, magnetic hardness or energy product is given as a value where μ₀M is under 0.2 T.", "The dipolar part is summed over the spin density of the run without spin–orbit coupling. It leaves out each atom's field on itself, taking an atom to be all the points that lie nearest to it.", "In its projected form, r²SCAN sees the spin density only along the direction that is being tested, so a tilt of the spins away from that direction has no exchange field.", "The moments in this calculation differ from the ground state's by up to 0.15 μB, so it may be in another electronic state, with another anisotropy.", "The finest k-mesh has 1,944 points. The directions' energies are summed on it by tetrahedra, which have no smearing but converge more slowly with the k-mesh. The density, the spin and orbital moments and the elements' shares have a Gaussian smearing of 0.1 eV. The PAW data and the cutoff, of 528 eV, are the defaults of the DFT code."]}, "run_times": {"this_property": ["r²SCAN single point (12 atoms, 243 k-points, spin-polarised): 70 s on 8 vCPUs (Intel Xeon).", "NumPy and SciPy, dipolar sum over the spin density: 8 s on 8 vCPUs (Intel Xeon).", "r²SCAN single point with force-theorem magnetic anisotropy, continued from the converged state (12 atoms, 243 k-points, 1,944-point k-mesh for the non-self-consistent bands, spin-polarised): 11 min on 8 vCPUs (Intel Xeon).", "Together these used 1.7 vCPU-hours."]}}